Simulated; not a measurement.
{"formula": "Ag2CdGeTe2Se2", "space_group": "Fmm2", "property": "orbital make-up of the electronic states", "method": {"name": "r²SCAN+rVV10, with Löwdin's projections of the states", "program": "our DFT code", "known_error": "In our tests on 61 crystals, our DFT code and VASP agreed within 0.05 eV on a centre and 1 point on a share nine times in ten, but another choice of orbitals often changes a share by 10 to 60% of itself, and typically moves a centre by 0.1 eV, or by 0.3 for an early metal's d and 0.7 for a metal's p."}, "notes": ["Our DFT code projects the states on free atoms' orbitals, made orthogonal by Löwdin's method, and our own script averages over energy, so counts and shares are approximate.", "A shell's centre is the mean energy of the middle 80% of its filled states, over all its element's atoms, and its marks are the means around their 10% and 90% points. Its count includes its share of the bonds, so a formally empty shell has one too.", "In our tests against measurement (in arXiv:1505.05245 and arXiv:2007.11150), r²SCAN put the d states of Zn and Cd 1.6 to 3.2 eV too high.", "Energies are from the Fermi level, and states are counted down to −12 eV, or −17 for Cd 4d, Ge 4s, Ge 4p, Te 5s, Te 5p and Se 4p. A shell may have gaps between its marks, so its centre is a mean and needn't be a level. Weight in a distant band can pull a mark far out, and the centre too.", "Densities of states are of both spins, and are converged to about 5%, except beside narrow peaks and in dips. Those at the Fermi level are averaged over about 0.1 eV, so beside a steep edge they take in its tail.", "The rest of the states lies in shells that aren't named, such as most elements' outer s, or in no orbital, as between the atoms. Most metals' empty p shells aren't projected on, so their neighbours' counts and shares take in part of that weight.", "These states are calculated without spin–orbit coupling, which would split Se 4p and Te 5p.", "The remaining notes are on the crystal's structure and ground state.", "r²SCAN+rVV10 puts Cu's and Ag's filled d levels too high, so such a compound's gap is typically 0.6 to 1.1 eV too narrow, and can close."], "structure": {"cell": {"a": 8.509, "b": 8.783, "c": 12.304}, "sites": [["Ag", "8b", 0.25, 0.25, 0], ["Cd", "4a", 0, 0, 0.228], ["Ge", "4a", 0, 0, 0.7314], ["Te", "8c", 0, 0.2349, 0.8582], ["Se", "8d", 0.2265, 0, 0.6141]], "relaxed_in": "r²SCAN+rVV10", "starting_structure": "a calculated one from the Open Quantum Materials Database"}, "values": {"filled_shells": {"Ag 4d": {"electrons_per_atom": 9.8, "centre_eV": -3.99, "lower_mark_eV": -4.9, "upper_mark_eV": -2.2}, "Cd 4d": {"electrons_per_atom": 10.0, "centre_eV": -9.0, "lower_mark_eV": -9.2, "upper_mark_eV": -8.8}, "Ge 4s": {"electrons_per_atom": 1.4, "centre_eV": -9.97, "lower_mark_eV": -14.3, "upper_mark_eV": -6.6}, "Ge 4p": {"electrons_per_atom": 2.3, "centre_eV": null, "lower_mark_eV": null, "upper_mark_eV": -2.4}, "Te 5s": {"electrons_per_atom": 1.8, "centre_eV": -11.46, "lower_mark_eV": -12.2, "upper_mark_eV": -6.6}, "Te 5p": {"electrons_per_atom": 4.6, "centre_eV": -2.83, "lower_mark_eV": -5.5, "upper_mark_eV": -0.7}, "Se 4p": {"electrons_per_atom": 4.7, "centre_eV": -3.34, "lower_mark_eV": -5.8, "upper_mark_eV": -1.1}}, "states_at_the_fermi_level_per_eV_per_atom": 0.004, "mean_states_per_eV_per_atom_in_ranges_from_the_fermi_level": {"−1.5 to 0 eV": 0.46, "−0.3 to 0 eV": 0.17, "0 to 0.3 eV": 0.001, "0 to 1.5 eV": 0.17}, "shares_at_the_fermi_level_percent": {"Te 5p": 73, "Ag 4d": 15, "Se 4p": 8, "Ge 4p": 1, "the rest": 3}, "states_at_the_fermi_level_per_eV_per_atom_of_its_element": {"Ag 4d": 0.002, "Cd 4d": 0.0, "Ge 4s": 0.0, "Ge 4p": 0.0, "Te 5s": 0.0, "Te 5p": 0.012, "Se 4p": 0.001}}, "ground_state": {"method": "r²SCAN+rVV10", "program": "our DFT code", "energy_above_hull_meV_per_atom": 44, "magnetic_order": "none"}, "notes_on_the_results": {"notes": ["Part of Ge 4p lies far down, among the s bands, which pull its lower mark down to −12.7 eV, and can pull its centre too, which comes out at −5.56 eV, so neither is given as a value.", "Within 1.5 eV of the Fermi level the density of states, per eV and atom and averaged over about 0.1 eV, is highest (0.71) at −1.10 eV. Unaveraged, it is under 0.002, as in a gap or a very light band, from about −0.03 to +0.23 eV."]}, "run_times": {"this_property": ["Our DFT code, r²SCAN+rVV10 single point with density of states (8 atoms, 7×7×7 k-mesh, 12×12×12 k-mesh for the density of states): 44 s on 16 vCPUs (AMD EPYC)."]}}